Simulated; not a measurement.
{"subject": "Segregation of Si to the coincidence interface of W(001) with TiN(001)", "series": ["Guests at the coincidence interface of W(001) with TiN(001), in which the guest changes", "Si at the interfaces of W (bcc), in which the other material or the faces that meet changes"], "method": "Plane-wave PAW r²SCAN, at a cutoff of 510 eV, with no spin–orbit coupling, zero-point energy or entropy. The periodic cell has 143 sites and one guest for every 0.80 nm² of the interface, 9.0 Å from its images. Its size is fixed, and its second interface, whose atoms are held, is 14.6 Å away across the W. The learned potential PET-MAD proposed forms at the interface from 78 starts. r²SCAN relaxed 7 of those forms, mostly the likeliest to be lowest. The perfect crystal, in a cell of 128 sites, was searched likewise. The starts had the guest both on sites and in holes, and an atom that it replaces goes to the perfect crystal. The interface has more symmetry than the whole cell, so some of the forms that were relaxed may be near copies. Only the lowest of any that match is listed. A guest beside a vacancy wasn't tried, and a large one may lie lower there. Nor was it tried on the sites of the TiN or inside that, where it may lie lower. Relaxations ran to 0.015 eV/Å, looser than the program's default, on 5 k-points with a Gaussian smearing of 0.25 eV. Each energy is a single point on 30 k-points, at a smearing of 0.15 eV, with a search for lower electronic states, extrapolated to no smearing. In those the program solves a few k-points and interpolates to the rest, which isn't its default, and the search's trials take a coarser mesh. The other cells' meshes are about as dense. The other methods are such single points on r²SCAN's lowest structures, scaled to their own volume of W: PBEsol (480 eV, lengths × 0.9952) and RPBE (480 eV, lengths × 1.0091). Neighbours are an element's atoms up to 1.25 times as far as its nearest. A segregation energy is a form's energy less that of the guest's lowest form in the perfect crystal, so a negative one means that the interface binds it. Whether the guest would dissolve or precipitate isn't tested.", "known_errors": "In our tests on 6 cases at interfaces, twice the area moved the lowest segregation energy by 0.04 eV on average (8% of the mean size, and at most 0.11 eV), and the change in the work of separation by 0.07 eV on average (8% of the mean size, and at most 0.18 eV). Harder searches on other potentials found a form over 0.05 eV lower, in the bulk or at the interface, in none of 20 random cases, and on the faces in 4 of 20. None of those tests had a compound wire or SiO2. ", "lab_check": "Too few measurements could be compared to pass or fail our segregation energies at interfaces. Against the only one, a loosely measured enthalpy at Al's interface with Al₂O₃, r²SCAN bound the guest too weakly, by 57% of the measured size.", "clean_interface": {"method": "r²SCAN", "surface_cells_of_wire_and_partner": [8, 9], "angle_between_their_shortest_lattice_vectors_deg": 45.0, "wire_strain_percent": 0, "partner_principal_strains_percent": [-0.2, -0.2], "wire_thickness_A": 14.6, "partner_thickness_A": 8.7, "wire_atoms_in_a_full_layer": 8, "wire_atoms_added_at_the_interface": -1, "wires_outer_layers": [{"atoms": 7, "spacing_from_the_partners_first_layer_A": 2.14}], "pairs_across_the_interface": {"W-N": {"shortest_A": 2.17, "within_2.8_A": {"pairs_per_nm2": 8.7, "mean_A": 2.23}}, "W-Ti": {"shortest_A": 2.57, "within_3.86_A": {"pairs_per_nm2": 39.8, "mean_A": 3.21}}}, "work_of_separation_J_m2": 2.54, "parted_face": "The faces keep the interface's own arrangement or number of atoms, so they aren't both perfect.", "work_of_adhesion_against_a_perfect_face_J_m2": 2.47, "work_of_parting_one_layer_within_the_wire_J_m2": 5.62, "found_by": "learned potentials' searches over translations and the number of the wire's atoms, with the lowest forms relaxed in r²SCAN. The orientation and termination were chosen, and the interface was kept sharp."}, "in_the_perfect_crystal": [{"form": "in place of W", "r²SCAN": {"site_without_the_guest": {"neighbours": "14 W at a mean 2.92 Å", "Voronoi_volume_A3": 15.9}, "guest_to_neighbours_A": {"W": [2.75, 2.75, 2.75, 2.75, 2.75, 2.75, 2.75, 2.75, 3.14, 3.14, 3.14, 3.14, 3.14, 3.14]}, "guest_Voronoi_volume_A3": 15.9, "largest_move_of_the_host_A": 0.03, "guest_Bader_charge_e": -0.4}}], "at_the_interface": [{"form": "interstitial, 1.5 Å from the plane", "r²SCAN": {"nearest_site_of_the_clean_cell_A": 2.44, "guest_to_neighbours_A": {"W": [2.54, 2.54, 2.54, 2.54, 2.69, 2.89, 2.99, 2.99, 3.06], "Ti": [2.62], "N": [3.18, 3.31, 3.31, 3.45]}, "guest_Voronoi_volume_A3": 15.5, "largest_move_of_the_host_A": 0.13, "guest_Bader_charge_e": -0.65, "segregation_energy_eV": -1.9}}, {"form": "in place of W, 1.5 Å from the plane", "r²SCAN": {"site_without_the_guest": {"neighbours": "1 N at a mean 2.17 Å, 7 W at a mean 2.87 Å and 3 Ti at a mean 2.94 Å", "Voronoi_volume_A3": 16.2}, "guest_off_that_site_A": 0.61, "guest_to_neighbours_A": {"W": [2.52, 2.52, 2.56, 2.56, 2.72, 2.96, 2.96], "Ti": [2.64], "N": [2.99, 3.34, 3.34, 3.72]}, "guest_Voronoi_volume_A3": 16.1, "largest_move_of_the_host_A": 0.26, "guest_Bader_charge_e": -0.63, "segregation_energy_eV": -1.81}}, {"form": "in place of W, 1.1 Å from the plane (the tightest site)", "r²SCAN": {"site_without_the_guest": {"neighbours": "2 N at a mean 2.64 Å, 8 W at a mean 2.93 Å and 2 Ti at a mean 2.65 Å", "Voronoi_volume_A3": 15.7}, "guest_off_that_site_A": 0.34, "guest_to_neighbours_A": {"W": [2.59, 2.59, 2.6, 2.63, 2.83, 3.14, 3.15, 3.23], "Ti": [2.68, 2.76], "N": [2.95, 3.0]}, "guest_Voronoi_volume_A3": 15.9, "largest_move_of_the_host_A": 0.24, "guest_Bader_charge_e": -0.63, "segregation_energy_eV": -1.73}}, {"form": "interstitial, 0.3 Å from the plane", "r²SCAN": {"nearest_site_of_the_clean_cell_A": 1.53, "guest_to_neighbours_A": {"N": [1.72]}, "guest_Voronoi_volume_A3": 11.0, "largest_move_of_the_host_A": 0.24, "guest_Bader_charge_e": 0.21, "segregation_energy_eV": -1.52}}, {"form": "in place of W, 2.6 Å from the plane (the roomiest site)", "r²SCAN": {"site_without_the_guest": {"neighbours": "12 W at a mean 2.91 Å", "Voronoi_volume_A3": 17.5}, "guest_off_that_site_A": 0.35, "guest_to_neighbours_A": {"W": [2.51, 2.58, 2.59, 2.62, 2.64, 2.67, 2.81, 2.88, 3.1, 3.12]}, "guest_Voronoi_volume_A3": 15.5, "largest_move_of_the_host_A": 0.5, "guest_Bader_charge_e": -0.38, "segregation_energy_eV": -0.41}}], "lowest_form": {"segregation_energy_eV": {"r²SCAN": -1.9, "PBEsol": -1.75, "RPBE": -1.7}, "agreement": "The methods agree on the sign. In r²SCAN, PBEsol and RPBE the interface binds the guest. They span 0.20 eV, or 11% of the largest."}, "cohesion": {"method": "The cell is parted between its two materials by 13 Å of vacuum, with a dipole correction, and relaxed. The change in the work of separation is the guest's energy on the faces less that in its lowest form at the interface (Rice and Wang's measure), so a positive one strengthens it and a negative one embrittles it. This is ideal brittle parting, with no plasticity, and it matters only as far as the guest gathers there. r²SCAN relaxed 5 of the potential's forms on the faces. The two materials stay joined at the cell's second interface.", "lab_check": "This sort missed its lab check, of the sign of a guest's effect on adhesion. With the guest in the lowest form that counted on either face, r²SCAN (in some cases r²SCAN+rVV10) had the right sign in 12 of 13 cases where it lowers a measured adhesion, and in 6 of 11 where it raises one (3 of 11 before we found values on oxides' faces unsound, and stopped counting them). With the guest kept on the wire's face those were 9 of 13 and 9 of 11. Most of the measurements are loose, and a bare face can be far more reactive than a real one.", "with_the_guest_on_the_face_of_the_wire": {"form": "added, 1.2 Å beyond the outermost plane of the face of W", "r²SCAN": {"guest_to_neighbours_A": {"W": [2.52, 2.53, 2.55, 2.55, 2.69]}, "largest_move_of_the_host_A": 0.23, "guest_Bader_charge_e": -0.62, "change_in_work_function_eV": 0.07, "segregation_energy_eV": -2.89}, "change_in_work_of_separation_eV_per_guest": {"r²SCAN": -0.99, "PBEsol": -0.83, "RPBE": -0.95}, "at_this_coverage": {"r²SCAN": {"J_m2": -0.2, "percent_of_the_clean_work": -7.8}}, "agreement": "The methods agree on the sign. In r²SCAN, PBEsol and RPBE it lowers the work of separation of the interface. They span 0.16 eV, or 16% of the largest."}, "with_the_guest_on_the_face_of_the_other_material": {"form": "added, 1.7 Å beyond the outermost plane of the face of TiN", "r²SCAN": {"guest_to_neighbours_A": {"N": [1.8]}, "largest_move_of_the_host_A": 0.14, "guest_Bader_charge_e": 0.09, "change_in_work_function_eV": 0.97, "segregation_energy_eV": 0.33}, "change_in_work_of_separation_eV_per_guest": {"r²SCAN": 2.23, "PBEsol": 2.37, "RPBE": 2.14}, "at_this_coverage": {"r²SCAN": {"J_m2": 0.44, "percent_of_the_clean_work": 17.5}}, "agreement": "The methods agree on the sign. In r²SCAN, PBEsol and RPBE it raises the work of this parting, which isn't the easiest. They span 0.23 eV, or 10% of the largest."}}, "structure": {"about": "The lowest form at the interface, relaxed in r²SCAN, in Å, from the guest outwards. The interface is normal to z.", "cell": [[6.338, 6.338, 0.0], [-6.338, 6.338, 0.0], [-0.325, -0.159, 23.253]], "atoms": "Si 0.00 0.00 0.00; W 1.61 1.62 -1.10; W 1.61 -1.62 -1.09; W -1.60 1.60 -1.15; W -1.60 -1.61 -1.15; Ti 0.18 0.00 2.62; W 0.01 0.00 -2.69; W -2.85 0.00 0.44; W -0.05 2.95 0.45; W -0.05 -2.96 0.45; W 3.03 0.00 0.45; N -1.99 0.00 2.48; N 0.16 2.15 2.50; N 0.16 -2.16 2.50; N 2.34 0.00 2.54; Ti -1.90 -2.09 2.62; Ti -1.91 2.09 2.62; Ti 2.25 2.06 2.63; Ti 2.25 -2.06 2.63; W 3.18 0.00 -2.67; W 0.00 3.19 -2.68; W 0.00 -3.19 -2.68; W -3.19 0.00 -2.68; W -3.23 3.03 0.47; W -3.23 -3.03 0.47; N 0.19 0.00 4.68; W 1.58 -1.59 -4.25; W 1.58 1.59 -4.25; W -1.59 1.59 -4.26; W -1.59 -1.59 -4.26; Ti -4.10 0.00 2.70; Ti -1.94 0.00 4.66; Ti 0.22 4.28 2.69; Ti 0.22 -4.29 2.70; W 4.74 -1.60 -1.00; W 4.74 1.59 -1.00; W 1.56 4.78 -1.02; W 1.57 -4.78 -1.02; Ti 0.19 -2.12 4.67; Ti 0.19 2.12 4.68; W 3.16 3.17 -2.67; W 3.16 -3.17 -2.67; Ti 4.46 -0.01 2.72; N -3.99 2.18 2.60; N -3.99 -2.18 2.60; Ti 2.31 0.00 4.74; N -1.90 4.26 2.78; N -1.90 -4.27 2.77; N -1.92 -2.11 4.71; N -1.92 2.10 4.71; N 2.30 2.11 4.75; N 2.30 -2.11 4.75; W -0.01 0.00 -5.82; N -4.03 0.00 4.74; W 6.33 0.00 0.46; N 0.19 4.22 4.77; N 0.19 -4.22 4.77; N 4.42 0.00 4.80; W 4.75 -1.58 -4.21; W 4.75 1.58 -4.22; Ti -4.00 -2.14 4.71; Ti -4.00 2.14 4.72; W 1.57 4.76 -4.23; W 1.57 -4.76 -4.23; Ti -1.94 -4.19 4.72; Ti -1.94 4.19 4.73; W 3.16 0.00 -5.81; W -0.01 3.17 -5.82; W -0.01 -3.17 -5.82; W -3.18 0.00 -5.82; N -6.16 0.00 2.61; Ti 0.18 -0.02 6.79; W 6.32 0.00 -2.65; N -1.92 0.00 6.80; N 0.20 2.11 6.82; N 0.21 -2.11 6.84; N 2.31 0.00 6.84; W 3.16 -3.17 -5.82; W 3.16 3.17 -5.82; Ti -1.91 2.16 6.87; Ti -1.90 -2.15 6.88; Ti 2.33 2.14 6.89; Ti 2.34 -2.11 6.91; W 1.57 -1.59 -7.40; W 1.57 1.58 -7.41; W -1.60 1.58 -7.42; W -1.60 -1.58 -7.43; Ti -6.15 0.00 4.78; Ti -4.02 -0.02 6.83; Ti 0.17 -4.20 6.89; Ti 0.16 4.21 6.90; N -4.03 2.11 6.84; N -4.04 -2.11 6.84; Ti 4.42 -0.01 6.94; N -1.91 -4.25 6.89; N -1.91 4.24 6.91; W 6.33 0.00 -5.81; W 4.74 -1.59 -7.37; W 4.74 1.59 -7.38; W 1.58 4.75 -7.40; W 1.58 -4.76 -7.40; W -0.02 0.00 -8.98; N 0.17 0.00 8.99; Ti -1.91 0.01 8.88; Ti 0.24 2.05 8.92; Ti 2.23 0.07 8.89; Ti 0.27 -2.07 8.97; N -6.14 0.00 6.87; N -1.91 -2.07 8.79; N -1.91 2.07 8.83; W 3.14 0.00 -8.95; W 0.00 3.15 -8.96; W -0.01 -3.16 -8.97; W -3.17 0.00 -8.98; N 2.34 2.18 9.02; N 2.35 -2.18 9.05; N -4.00 -0.01 9.01; N 0.17 -4.16 9.02; N 0.17 4.15 9.03; Ti -4.07 2.06 8.92; W 3.15 -3.19 -8.96; W 3.15 3.18 -8.97; Ti -4.09 -2.08 8.95; Ti -1.91 4.25 9.05; Ti -1.91 -4.30 9.05; N 4.42 -0.03 9.27; Ti -6.06 0.06 8.91; W 1.55 -1.58 -10.58; W 1.56 1.57 -10.60; W -1.60 1.59 -10.62; W -1.60 -1.59 -10.63; W 6.34 0.00 -8.94; W -0.29 -0.15 11.14; W 4.74 -1.61 -10.44; W -0.37 3.20 11.18; W 4.73 1.62 -10.51; W -0.31 -3.46 11.15; W 3.05 -0.23 11.27; W -3.56 -0.15 11.15; W 1.59 4.76 -10.58; W 1.58 -4.76 -10.59; W 2.80 2.87 11.15; W 2.86 -3.14 11.19; W 5.76 -0.21 11.28"}, "run_times": ["relaxations with the learned potential PET-MAD, which propose the guest's sites, 3 runs (128 to 143 atoms): 152 to 357 s each on 16 vCPUs (AMD EPYC).", "r²SCAN relaxation, 14 runs (128 to 144 atoms): 126 to 925 s each on 8 vCPUs (AMD EPYC, Intel Xeon).", "r²SCAN single point, with a search for lower electronic states, in the DFT code, 2 runs (128 to 143 atoms): 486 to 674 s each on 16 vCPUs (AMD EPYC).", "r²SCAN single point, with a search for lower electronic states, in the DFT code (128 atoms): 44 s on one H200.", "PBEsol stresses of the perfect crystal, for its lattice, in the DFT code (1 atoms): 4 s on 16 vCPUs (AMD EPYC).", "PBEsol single point, with a search for lower electronic states, in the DFT code, 7 runs (128 to 144 atoms): 15 to 63 s each on one H100.", "PBEsol single point, with a search for lower electronic states, in the DFT code (128 atoms): 142 s on 16 vCPUs (Intel Xeon).", "RPBE stresses of the perfect crystal, for its lattice, in the DFT code (1 atoms): 5 s on 16 vCPUs (AMD EPYC).", "RPBE single point, with a search for lower electronic states, in the DFT code (128 atoms): 573 s on 16 vCPUs (Intel Xeon).", "RPBE single point, with a search for lower electronic states, in the DFT code, 7 runs (128 to 144 atoms): 15 to 46 s each on one H100.", "r²SCAN single point, with a search for lower electronic states, in the DFT code, 11 runs (143 to 144 atoms): 48 to 77 s each on one H100.", "r²SCAN relaxation, 9 runs (142 to 144 atoms): 18 to 43 s each on one H100."]}